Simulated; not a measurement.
{"formula": "Ca3Cu7Ga2", "space_group": "R-3m", "property": "plasma frequency and Fermi velocity", "method": {"name": "r²SCAN", "program": "The DFT code and BoltzTraP2 26.3.1", "known_error": "In our tests on 28 metals, its plasma frequencies missed the measured ones by 13% in the median and were mostly too high, most of all in the magnets Fe and FeSn, at 1.7 and 2.6 times the measured."}, "notes": ["BoltzTraP2 interpolated the bands from 826 irreducible k-points. The sums over the Fermi surface are at 300 K, without spin–orbit coupling. The plasma frequency is Drude's, unscreened. All electrons are taken to have one mean free path λ, which isn't calculated. Correlations that make electrons heavier are left out."], "values": {"plasma_frequency_eV": 3.78, "rms_fermi_velocity_1e5_m_per_s": 4.73, "resistivity_times_mean_free_path_1e-16_ohm_m2": 18.3, "lowest_plasma_frequency_eV": 3.74, "highest_plasma_frequency_eV": 3.85, "resistivity_times_mean_free_path_along_best_axis_1e-16_ohm_m2": 17.5, "resistivity_times_mean_free_path_along_worst_axis_1e-16_ohm_m2": 18.8}, "structure": {"cell": {"a": 5.259, "c": 24.736}, "sites": [["Ca", "3a", 0, 0, 0], ["Ca", "6c", 0, 0, 0.1426], ["Cu", "3b", 0, 0, 0.5], ["Cu", "18h", 0.1636, 0.8364, 0.415], ["Ga", "6c", 0, 0, 0.331]], "relaxed_in": "r²SCAN", "starting_structure": "a calculated one from the Alexandria database"}, "ground_state": {"method": "r²SCAN", "program": "dft", "energy_above_hull_meV_per_atom": 65, "magnetic_order": "none"}, "notes_on_the_results": {"notes": ["The plasma frequency is 3.74 eV in the ab plane and 3.85 along c, with a root mean square of 3.78. On their own k-mesh, these sums have 0.40 states per eV and atom at the Fermi level.", "The resistivity times λ is 18.8 × 10⁻¹⁶ Ω m² in the ab plane and 17.5 along c, with a harmonic mean of 18.3."]}, "run_times": {"this_property": ["r²SCAN single point with band energies (12 atoms, 256 k-points, bands at 48 k-points): 52 s on 4 vCPUs (Intel Xeon).", "r²SCAN single point with band energies, 6 runs (12 atoms, 256 k-points): from 24 s (bands at 132 k-points) to 43 s (bands at 320 k-points) on 16 vCPUs (Intel Xeon), summing to 3.2 min.", "BoltzTraP2, band interpolation and Boltzmann transport, 4 runs (12 atoms, 7 bands): from 4 s (48 irreducible k-points) to 8 s (826 irreducible k-points) on 4 vCPUs (AMD EPYC), summing to 23 s.", "Together these used 57 vCPU-minutes."]}}